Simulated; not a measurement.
{"film": "hydrogenated amorphous silicon nitride (SiN:H) with 20% H", "guest": "Li", "charge": "+1", "method": "Plane-wave PAW DFT in our DFT code, at Γ, in fixed periodic cells with one added atom of the guest. Many starts were proposed by a learned potential, and r²SCAN found every structure here, with a cutoff of 330 eV, coarse grids and a held total spin. Energies are single points at those structures, with a free spin and the program's search for lower electronic states, in r²SCAN, r²SCAN+rVV10 and PBEsol at 570 eV, and in HSE06 and DD-PBE0 at 510 eV. (The cutoffs are smooth, and the program's warnings quote their upper ends, 10% higher.) Another method may prefer another site, spin or path than r²SCAN's. DD-PBE0 is PBE0 with 1/ε∞ of exact exchange, here 0.28. A full shell with a wide gap was tested for a magnetic state only in r²SCAN. There is no spin–orbit coupling, and no thermal or zero-point term. A cell's highest filled and lowest empty Kohn–Sham levels are given where they lie at the guest, shifted for its images, which can put them outside the gap.", "cells": "The film is modelled by 5 periodic cells, with no surface, which were chosen from 12 for a low energy and a wide gap. Each was built from chosen groups, with no dangling bond, by Wooten, Winer and Weaire's bond switching on our own rough springs, at a chosen 2.5 g/cm³, so its chemistry is assumed, and a deposited film has more defects. The learned potential PET-MAD-S 1.6 then relaxed each, with or without a brief anneal, and kept whichever of 40 or more local disturbances lowered it, and r²SCAN+rVV10 relaxed it to zero stress. This record uses 4 of them. Once relaxed, the fourth has one twofold N.", "check_against_measurements": "This has only loose comparisons. r²SCAN's barrier of Cu⁺ is 31% over a tracer's 1.1 eV in a CVD nitride with 16% H (Gupta et al., Appl. Phys. Lett., 1992, where the charge is our assumption). Na⁺'s is nine times a fit to flat-band shifts, whose prefactor is too low for a hop in the bulk. In the method's main check, which it missed, singly charged ions' barriers in SiO₂ and As₂Se₃ were about a quarter too low.", "known_errors": "Cells' barriers scatter by a median 21% of their mean. A missed chain leaves a barrier too high, and a missed site too low. Searched twice as hard from another seed, 11 barriers under 2.8 eV moved by a mean of 7% (37% at worst). Higher ones are usually too high: 11 moved by a mean of 12% (39% at worst), mostly downwards. The RPA, at r²SCAN's structures, differed from 113 full shells' barriers by a mean of 4%, and VASP's r²SCAN from 14 barriers by 1%. In cells four times as large, 9 barriers at charge +1 moved by a mean of 1.4%, and 3 other saddles weren't found again. Real films have rarer and deeper traps, and other defects, than a few small cells do.", "film_alone": {"atoms_in_a_cell": {"Si": 44, "N": 62, "H": 26}, "density_g_per_cm3": 2.55, "r²SCAN_permittivity_at_Γ_as_a_median_of_three_cells": {"static": 6.71, "optical": 3.53}, "gap_at_Γ_eV": {"r²SCAN": 4.3, "r²SCAN+rVV10": 4.19, "PBEsol": 3.71, "HSE06": 5.17, "DD-PBE0": 6.19}, "flaws_summed_over_these_cells": {"N with 4 bonds": 1, "N with 2 bonds": 1}}, "definitions": "A cell's barrier is the highest top on the lowest chain of hops found that takes the guest from its lowest site to a site at least 10 Å away, and counts from the lowest site. The search, in r²SCAN, pulled the guest from the low sites in many directions, ran elastic bands between some of them, converged the saddles that mattered, and relaxed to both sides of each. The other methods were run only at the first site and r²SCAN's one or two highest tops, so they can miss their own highest. It's that atom's own barrier, with no field and no other defect. The charge is the whole cell's, and the barrier has no correction for its images. The film's strain energy is that of its atoms as they stand, with the guest taken away, over the untouched film. Its lasting change compares the last site with the first, each emptied and relaxed. Two of the film's atoms count as bonded up to 0.33 Å over their covalent radii's sum, unless both are Si, Ge, B or P and they share two or more N, O or C neighbours. A bond is listed as broken or made only if their distance also changes by over 0.5 Å, and a metal's contacts with metals, Si or Ge aren't listed.", "this_charge's_mean_energy_over_the_stablest_at_mid-gap_eV": {"r²SCAN": 0.0, "HSE06": 0.0}, "methods_spread_percent_of_r²SCAN's": 5, "methods_agree_on_the_cells'_order": true, "rates": {"about": "log₁₀ of the rate a second of such a move, from each method's mean barrier, with an assumed prefactor of 10¹³ a second, no field, and the film and the charge unchanged. An error of 0.2 eV is 1.5 powers of ten at 400 °C.", "100 °C": {"r²SCAN": -2.4, "r²SCAN+rVV10": -2.4, "PBEsol": -1.7, "HSE06": -2.4, "DD-PBE0": -2.5, "r²SCAN's_slowest_and_fastest_cells": [-4.2, -0.5]}, "400 °C": {"r²SCAN": 4.5, "r²SCAN+rVV10": 4.5, "PBEsol": 4.8, "HSE06": 4.5, "DD-PBE0": 4.4, "r²SCAN's_slowest_and_fastest_cells": [3.5, 5.5]}}, "by_cell": {"cell 1": {"search": "292 pulls and 17 bands met 81 sites and 25 converged saddles, in 8,212 force calls, of which the last 3,748 gained little or nothing.", "r²SCAN": {"lowest_site": {"film's_bonds_changed": "none", "neighbours_Å": "N 2.08, N 2.08, N 2.11, N 2.11, N 2.53", "guest's_Bader_charge_e": 0.89, "cell's_moment_μB": 0, "film's_strain_energy_eV": 0.67, "atoms_within_3.6_Å_of_the_guest_xyz": "N -0.27 1.74 1.10; N -2.02 -0.24 -0.44; N 0.63 1.38 -1.47; N 1.22 -1.09 1.33; H 0.38 -1.68 1.35; N 1.54 -1.37 -1.47; Si 0.03 2.62 -0.36; H -0.04 1.51 -2.22; Si 1.61 0.18 -2.27; Si 2.35 -1.59 0.12; Si -1.74 1.19 2.00; Si -2.53 1.44 -0.62; Si -2.06 -1.18 -1.93; N -1.89 -0.62 2.36; H -1.13 -2.80 -0.64; Si 1.15 2.04 2.09; N -1.05 -2.50 -1.60; Si -2.83 -1.19 0.90; N -1.55 2.79 -1.01; N 2.69 1.76 1.10; Si 1.42 -0.63 3.04; Si 0.52 -2.62 -2.20; N 0.70 0.89 3.31"}, "highest_top": {"distance_from_the_lowest_site_Å": 3.1, "film's_bonds_changed_since_then": "none", "neighbours_Å": "N 1.91, N 1.99, N 2.02, N 2.27, Si 2.36, N 2.48", "guest's_Bader_charge_e": 0.87, "cell's_moment_μB": 0, "film's_strain_energy_eV": 0.75, "atoms_within_3.6_Å_of_the_guest_xyz": "N 0.20 -0.08 -1.90; N 0.76 -1.43 1.16; N -0.24 1.17 1.63; N -2.09 0.58 -0.65; Si 0.99 2.06 0.56; H 0.92 -0.77 -2.08; Si -1.46 -0.49 -1.86; Si -0.75 -2.27 0.62; N 2.29 0.94 0.05; Si 0.72 -0.15 2.38; H -2.49 -0.10 0.00; N -1.45 -2.05 -1.03; Si 0.50 1.54 -2.33; N 0.60 2.69 -1.05; N -1.78 -1.64 1.82; Si 2.19 -2.46 1.03; Si -1.87 1.42 2.59; Si -2.93 1.95 0.12; Si 3.31 0.26 1.33; N 2.32 0.42 2.72"}, "hops": [{"top_eV": 1.23, "neighbours_at_the_top_Å": "N 1.91, N 1.99, N 2.02, N 2.27, Si 2.36, N 2.48", "next_site_eV": 0.1, "neighbours_there_Å": "N 1.99, N 2.04, N 2.14, N 2.29", "guest_moves_Å": 4.8, "film's_largest_move_Å": 2.6, "lesser_sites_passed": 1}, {"top_eV": 0.73, "neighbours_at_the_top_Å": "N 2.13", "next_site_eV": 0.31, "neighbours_there_Å": "N 2.14, N 2.15, N 2.33", "guest_moves_Å": 4.8, "film's_largest_move_Å": 1.3, "lesser_sites_passed": 3}, {"top_eV": 0.6, "neighbours_at_the_top_Å": "H 1.91, N 2.19", "next_site_eV": 0.55, "neighbours_there_Å": "H 1.96, N 2.20, N 2.44, N 2.57", "guest_moves_Å": 2.5, "film's_largest_move_Å": 0.9}], "film's_bonds_changed_at_the_end": "none", "lasting_change_in_the_film_eV": 0.0}}, "cell 2": {"search": "232 pulls and 13 bands met 73 sites and 20 converged saddles, in 7,590 force calls, of which the last 3,899 gained little or nothing.", "r²SCAN": {"lowest_site": {"film's_bonds_changed": "none", "neighbours_Å": "H 1.83, N 2.00, N 2.08, N 2.10", "guest's_Bader_charge_e": 0.89, "cell's_moment_μB": 0, "film's_strain_energy_eV": 0.2, "atoms_within_3.6_Å_of_the_guest_xyz": "H 0.93 1.05 -1.17; N -1.56 1.11 -0.59; N -0.73 -1.69 -0.97; N 1.05 1.11 1.43; H -1.13 1.85 -1.13; H 1.76 0.43 1.67; H -0.02 -2.38 -0.73; Si -0.13 1.34 2.69; Si -2.29 1.83 0.84; Si 1.66 0.86 -2.42; Si -0.59 -1.34 -2.72; N -0.63 -0.27 3.04; Si -2.68 0.34 -1.70; Si -2.33 -2.26 -0.34; H 2.61 -1.97 0.09; N 0.92 -0.57 -3.15; Si 1.83 2.61 1.04; N -1.18 2.52 1.92; Si -2.20 -0.83 2.45; H 0.32 -2.72 2.01; N -2.98 0.43 1.58; N -2.28 -2.33 1.41"}, "highest_top": {"distance_from_the_lowest_site_Å": 9.3, "film's_bonds_changed_since_then": "none", "neighbours_Å": "H 1.92, N 1.92, N 2.00, N 2.08, N 2.32", "guest's_Bader_charge_e": 0.88, "cell's_moment_μB": 0, "film's_strain_energy_eV": 0.4, "atoms_within_3.6_Å_of_the_guest_xyz": "H -0.49 -1.82 0.32; N -0.42 0.95 1.62; N 0.90 -0.94 -1.52; N -1.67 1.10 -0.59; N 1.96 1.24 -0.17; N -1.31 -1.71 0.91; Si 1.54 0.71 -1.79; Si -1.53 -0.35 1.95; Si -1.25 2.20 0.74; Si 2.58 0.22 1.14; N 2.37 -1.41 0.68; Si -1.28 1.16 -2.26; N 0.28 1.90 -2.24; Si 1.97 -2.16 -0.79; Si -0.19 -1.66 -2.65; Si -3.20 0.39 -0.25; Si 0.70 1.35 2.87; H 2.15 -1.95 1.51; H 1.25 2.80 1.28; N -1.25 -0.38 -3.08; N 1.90 0.09 2.80; N -3.13 0.22 1.46; N -0.42 3.55 0.10"}, "hops": [{"top_eV": 0.89, "neighbours_at_the_top_Å": "H 1.55, N 1.86, N 1.91", "next_site_eV": 0.61, "neighbours_there_Å": "N 2.12, N 2.13, N 2.21", "guest_moves_Å": 3.7, "film's_largest_move_Å": 1.3, "lesser_sites_passed": 1}, {"top_eV": 0.75, "neighbours_at_the_top_Å": "H 1.90, N 1.96, N 2.17", "next_site_eV": 0.43, "neighbours_there_Å": "N 2.24, N 2.25, N 2.37", "guest_moves_Å": 3.2, "film's_largest_move_Å": 1.1}, {"top_eV": 0.81, "top_is": "the highest point of a pull or a band, as no saddle converged", "neighbours_at_the_top_Å": "H 2.01, N 2.14, N 2.40", "next_site_eV": 0.41, "neighbours_there_Å": "H 1.81, N 2.03, N 2.20", "guest_moves_Å": 3.1, "film's_largest_move_Å": 1.3}, {"top_eV": 0.58, "neighbours_at_the_top_Å": "H 2.12, N 2.28, N 2.35, Si 2.52, N 2.52", "next_site_eV": 0.08, "neighbours_there_Å": "N 2.21, N 2.29, N 2.29, N 2.36", "guest_moves_Å": 3.4, "film's_largest_move_Å": 0.2}, {"top_eV": 0.7, "neighbours_at_the_top_Å": "N 1.97, N 2.00, N 2.22, N 2.46, N 2.53", "next_site_eV": 0.51, "neighbours_there_Å": "N 2.00, N 2.03, N 2.06, N 2.22, N 2.57", "guest_moves_Å": 4.4, "film's_largest_move_Å": 0.5, "lesser_sites_passed": 1}, {"top_eV": 1.07, "neighbours_at_the_top_Å": "H 1.92, N 1.92, N 2.00, N 2.08, N 2.32", "next_site_eV": 0.77, "neighbours_there_Å": "H 1.76, N 1.97, N 1.98, N 2.48", "guest_moves_Å": 2.8, "film's_largest_move_Å": 1.5, "lesser_sites_passed": 1}], "film's_bonds_changed_at_the_end": "none", "lasting_change_in_the_film_eV": -0.01}}, "cell 3": {"search": "229 pulls and 17 bands met 43 sites and 18 converged saddles, in 6,793 force calls, of which the last 3,857 gained little or nothing.", "r²SCAN": {"lowest_site": {"film's_bonds_changed": "none", "neighbours_Å": "N 2.00, H 2.10, N 2.19, N 2.45", "guest's_Bader_charge_e": 0.91, "cell's_moment_μB": 0, "film's_strain_energy_eV": 0.32}, "highest_top": {"distance_from_the_lowest_site_Å": 9.7, "film's_bonds_changed_since_then": "none", "neighbours_Å": "H 2.05, H 2.07, N 2.55", "guest's_Bader_charge_e": 0.92, "cell's_moment_μB": 0, "film's_strain_energy_eV": 0.55}, "hops": [{"top_eV": 0.81, "top_is": "the highest point of a pull or a band, as no saddle converged", "neighbours_at_the_top_Å": "N 2.15, N 2.53", "next_site_eV": 0.45, "neighbours_there_Å": "N 2.12, N 2.24, N 2.40", "guest_moves_Å": 2.5, "film's_largest_move_Å": 1.6}, {"top_eV": 0.89, "neighbours_at_the_top_Å": "N 1.91, N 2.20, Si 2.46", "next_site_eV": 0.38, "neighbours_there_Å": "H 1.92, H 2.08, N 2.12, N 2.13, N 2.28, N 2.41", "guest_moves_Å": 2.7, "film's_largest_move_Å": 0.8}, {"top_eV": 1.0, "neighbours_at_the_top_Å": "H 2.05, H 2.07, N 2.55", "next_site_eV": 0.13, "neighbours_there_Å": "H 2.16, N 2.19, N 2.23, N 2.32, N 2.36, N 2.46", "guest_moves_Å": 7.0, "film's_largest_move_Å": 1.4, "lesser_sites_passed": 2}], "film's_bonds_changed_at_the_end": "none", "lasting_change_in_the_film_eV": 0.06}}}, "run_times": ["further relaxations at one charge, in r²SCAN at the searches' cutoff, in our DFT code, 4 runs (133 atoms): 705 to 794 s each on 8 vCPUs (AMD EPYC).", "a stretch of the search for hops, in r²SCAN at the searches' cutoff, in our DFT code, 10 runs (133 atoms): 1,439 to 7,448 s each on 8 vCPUs (AMD EPYC, Intel Xeon).", "single points in r²SCAN, with the search for lower states, in our DFT code, 13 runs (132 to 133 atoms): 63 to 331 s each on 8 vCPUs (AMD EPYC).", "single points in r²SCAN, then r²SCAN+rVV10, then PBEsol, with the search for lower states, in our DFT code, 11 runs (133 atoms): 64 to 112 s each on 8 vCPUs (AMD EPYC, Intel Xeon).", "single points in HSE06, then DD-PBE0, with the search for lower states, in our DFT code, 11 runs (133 atoms): 13 to 19 s each on one H200.", "relaxations of the film with the guest taken out, in r²SCAN at the searches' cutoff, in our DFT code, 5 runs (132 atoms): 175 to 346 s each on 4 vCPUs (AMD EPYC, Intel Xeon).", "single point with r²SCAN, then the RPA, in our DFT code, 2 runs (133 atoms): 33 to 34 s each on one H200.", "bands that could complete a lower chain, in r²SCAN at the searches' cutoff, in our DFT code, 3 runs (133 atoms): 35 to 51 s each on one H100.", "a stretch of the search for hops, in r²SCAN at the searches' cutoff, in our DFT code, 2 runs (133 atoms): 640 to 962 s each on one H100."]}